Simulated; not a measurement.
{"formula": "Pb5As3O9Cl", "space_group": "P6_3/m", "property": "Bader charges", "method": {"name": "r²SCAN, with Bader's analysis of the density", "program": "our DFT code", "known_error": "In our tests on over 100 crystals, our DFT code's and VASP's mean charges of an element differed by 0.01 e in the median, and by about 0.3 e at most, in perchlorates, where our DFT code's match a calculation with all the electrons."}, "notes": ["Sites are numbered by element in the order of the structure's list, and are given only where an element's atoms differ by 0.05 e or more.", "A Bader charge is not an oxidation state: in a salt it's usually smaller, and in an alloy it also counts how the atoms share the space.", "Our own script averages the atoms' charges, and gives any maximum of the density on a bond between two like atoms of a non-metal or metalloid to those atoms.", "The values leave out spin–orbit coupling.", "The remaining notes are on the crystal's structure and ground state.", "The gap in r²SCAN is typically 20 to 30% too narrow, by our tests.", "With spin–orbit coupling a gap in r²SCAN is usually too narrow, so it needn't be nearer the real one than the gap without."], "caution": "The crystal's structure or ground state is in some doubt; see the notes after the results.", "structure": {"cell": {"a": 10.394, "c": 7.064}, "sites": [["Pb", "4f", "1/3", "2/3", 0.0105], ["Pb", "6h", 0.0387, 0.2666, 0.25], ["As", "6h", 0.0156, 0.6007, 0.25], ["O", "6h", 0.1493, 0.5365, 0.25], ["O", "12i", 0.0954, 0.7243, 0.0603], ["Cl", "2b", 0, 0, 0]], "relaxed_in": "r²SCAN", "starting_structure": "a measured one from the Crystallography Open Database"}, "values": {"mean_charges_e": {"Pb": 1.39, "As": 1.68, "O": -1.25, "Cl": -0.74}, "charges_of_unlike_sites_e": {"Pb1": 1.34, "Pb2": 1.43}, "mean_basin_volumes_Å3": {"Pb": 23.5, "As": 18.3, "O": 14.6, "Cl": 27.0}}, "ground_state": {"method": "r²SCAN", "program": "our DFT code", "energy_above_hull_meV_per_atom": 0, "magnetic_order": "none"}, "notes_on_the_results": {"notes": ["The remaining notes are on the crystal's structure and ground state.", "The ground state's band edges weren't searched for again with spin–orbit coupling, so its gap with that may be too wide."]}, "run_times": {"this_property": ["Our DFT code, r²SCAN single point with Bader charges (36 atoms, 96 k-points): 23 s on 16 vCPUs (AMD EPYC)."]}}